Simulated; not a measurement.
{"formula": "Ni3Cu", "space_group": "P-6m2", "property": "surface energy and work function", "of": {"face": "(1 0 -1 1)", "terminations": ["Ni, with Ni at 0.18 Å and Ni at 1.05 Å beneath it as cut", "Cu, with Ni at 0.16 Å beneath it as cut"]}, "method": {"name": "r²SCAN on a slab", "program": "dft", "known_error": "In our r²SCAN tests on four faces of Fe and Ni, work functions were 0.25 to 1.0 eV too low, and Fe's mean surface energy matched measurement; other magnets' are untested."}, "notes": ["The slab was started in the crystal's magnetic order, and no other was tried at the face.", "The surface stress is rough: in our test on one face of a metal, it went from 0.8 to 1.9 N/m with the mesh and the thickness.", "The moments are sizes, for each element's outermost atoms, however deep those lie. Each is within a sphere whose radius is about 0.4 of its atom's shortest bond, so a change in that bond at the face changes the value by that alone.", "The cut breaks 43.2 Ni–Ni (2.46 to 2.47 Å), 9.6 Cu–Cu (2.47 Å) and 9.6 Ni–Cu (2.52 Å) bonds per nm², for the two new faces together.", "The slab's two sides differ, so its energy and stress are their means, and any pair of numbers is in the order of the terminations.", "The slab is bare and stoichiometric. A learned potential (PET-OMat) chose its cut and starting positions, from which r²SCAN relaxed it, with its middle held. A reconstruction may have been missed, and no other thickness was tried.", "The remaining notes are on the crystal's structure and ground state.", "r²SCAN can give a metal moments that are too large, or that the real one lacks, and can choose the wrong order."], "caution": "The crystal's structure or ground state is in some doubt; see the notes after the results.", "values": {"mean_surface_energy_J_per_m2": 2.2, "work_function_eV": [4.72, 4.75], "mean_tensile_surface_stress_averaged_over_directions_N_per_m": 1.7, "outer_atoms_move_out_from_slab_middle_A": [{"Ni": -0.11}, {"Cu": -0.03}], "moment_within_spheres_of_topmost_atoms_μB": [{"Ni": 0.84}, {"Ni": 0.77}], "their_moment_within_spheres_in_the_crystal_μB": [{"Ni": 0.72}, {"Ni": 0.72}]}, "structure": {"cell": {"a": 2.468, "c": 8.165}, "sites": [["Ni", "1a", 0, 0, 0], ["Ni", "2h", "1/3", "2/3", 0.2452], ["Cu", "1b", 0, 0, 0.5]], "relaxed_in": "r²SCAN", "starting_structure": "a calculated one from the Alexandria database", "slab": {"atoms": 40, "thickness_A": 10.3, "surface_cell": {"a": 2.47, "b": 16.88, "gamma": 90.0}}}, "ground_state": {"method": "r²SCAN", "program": "dft", "energy_above_hull_meV_per_atom": 48, "magnetic_order": "antiferromagnetic", "kind_of_order_is_decided_in_this_method": false}, "notes_on_the_results": {"notes": ["Another cut of this face gives 2.12 J/m², as the mean of its two sides.", "The remaining notes are on the crystal's structure and ground state.", "Another structure of this formula, one from Alexandria in space group R-3m, lies 22 meV per atom below the crystal.", "The magnetic order is undecided, since the lowest states are too close to rank with confidence."]}, "run_times": {"this_property": ["The learned potential PET-OMat, first guess at the structure, which DFT may not use (8 atoms): 8 s on 4 vCPUs (AMD EPYC).", "The learned potential PET-OMat, screening and relaxations of candidate slabs, 3 runs (at most 96 atoms): from 34 s (1 face) to 1.9 min (13 faces) on 16 vCPUs (AMD EPYC), summing to 3.4 min.", "r²SCAN relaxation in a fixed cell, 4 runs (spin-polarised, cell with vacuum, 4 steps): from 23 s (8 atoms, 225 k-points) to 4.4 min (40 atoms, 45 k-points) on 16 vCPUs, summing to 11 min.", "r²SCAN single point, 2 runs (8 atoms, spin-polarised): 69 s (1,936 k-points) and 2.5 min (484 k-points, cell with vacuum) on 4 vCPUs.", "r²SCAN single point, 5 runs (spin-polarised): from 95 s (8 atoms, 2,728 k-points) to 6.2 min (40 atoms, 88 k-points, cell with vacuum) on 16 vCPUs (AMD EPYC), summing to 19 min.", "Together these used 9.1 vCPU-hours.", "These runs were for 4 cuts of its faces together."]}}